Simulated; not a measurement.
{"formula": "BaGe7N10", "space_group": "Pc", "property": "refractive index and optical absorption", "method": {"name": "r²SCAN by independent particles, moved to HSE06's gap, without excitons, local fields, phonons or spin–orbit coupling", "program": "dft", "known_error": "In our tests on 54 crystals with direct gaps over 1.2 eV, it missed the refractive index measured below the gap by 3% on average, while Abbe numbers were about a quarter too high, and absorption near the edge was often only half the measured."}, "notes": ["The onsets share the error of HSE06's gap. In our tests on 150 semiconductors to which it gave 1 to 4 eV, HSE06 missed the measured gap by 0.3 eV on average, and was up to about 1 eV too narrow in ionic ones.", "The remaining notes are on the crystal's structure and ground state.", "The gap in r²SCAN is typically 20 to 30% too narrow, by our tests."], "values": {"refractive_index_at_long_wavelengths": 2.1, "electronic_permittivity": 4.39, "refractive_index_at_589_nm": 2.15, "refractive_index_at_589_nm_by_polarisation": {"at 32° from c": 2.13, "along b": 2.14, "at 16° from a": 2.17}, "birefringence_at_long_wavelengths": 0.032, "birefringence_at_589_nm": 0.035, "abbe_number": 30, "onset_of_direct_absorption_at_1_per_μm_eV": 4.07, "onset_above_band_gap_eV": 0.25, "onset_of_direct_absorption_at_10_per_μm_eV": 5.13, "direct_absorption_at_589_nm_per_μm": 0, "efficiency_of_an_ideal_solar_cell_0.5_μm_thick_by_direct_absorption_percent": 0.0}, "structure": {"cell": {"a": 7.249, "b": 7.067, "c": 10.167, "beta": 106.08}, "sites": [["Ba", "2a", 0.0003, 0.0757, 0], ["Ge", "2a", 0.1081, 0.3751, 0.3584], ["Ge", "2a", 0.2908, 0.362, 0.6745], ["Ge", "2a", 0.4154, 0.031, 0.3413], ["Ge", "2a", 0.4735, 0.37, 0.9805], ["Ge", "2a", 0.609, 0.0294, 0.6525], ["Ge", "2a", 0.6627, 0.3805, 0.2844], ["Ge", "2a", 0.849, 0.3922, 0.5951], ["N", "2a", 0.07, 0.3876, 0.5349], ["N", "2a", 0.1936, 0.1448, 0.332], ["N", "2a", 0.25, 0.4097, 0.844], ["N", "2a", 0.3866, 0.1245, 0.6882], ["N", "2a", 0.4596, 0.4621, 0.145], ["N", "2a", 0.5186, 0.1159, 0.9954], ["N", "2a", 0.6434, 0.1266, 0.3077], ["N", "2a", 0.6751, 0.498, 0.9444], ["N", "2a", 0.821, 0.158, 0.6555], ["N", "2a", 0.8787, 0.4156, 0.2258]], "relaxed_in": "r²SCAN", "starting_structure": "a calculated one from the Materials Project"}, "ground_state": {"method": "r²SCAN", "program": "dft", "energy_above_hull_meV_per_atom": 29, "magnetic_order": "none"}, "notes_on_the_results": {"notes": ["Every transition is moved up by 0.91 eV, which makes the least direct gap 3.92 eV, as in HSE06. The band gap in HSE06 is 3.82 eV, and without phonons nothing is absorbed between the two.", "The transition across r²SCAN's least direct gap, at Γ, is allowed: its Kane energy 2|p|²/m is 1.72 eV, as a mean over polarisations. That is summed over the 2 transitions within about 0.03 eV of the lowest.", "Some polarisation reaches 1 per μm at 3.95 eV, and at 4.43 eV all of them do, a spread of 0.49 eV. The first polarisation lies nearly perpendicular to the ab plane and the last along b, 90° apart.", "Up to 11 eV, the mean ε₂, smoothed by 0.1 eV, has peaks of 5.0 at 7.0 eV and 5.9 at 9.6 eV."]}, "run_times": {"this_property": ["HSE06 single point with band energies (36 atoms, 24 k-points, bands at 4 k-points): 37 s on 32 vCPUs (AMD EPYC).", "r²SCAN single point with independent-particle optics (36 atoms, 36 k-points, 18-point k-mesh for the optics, 275 bands, k·p interpolation between the k-points): 47 s on 16 vCPUs (AMD EPYC).", "r²SCAN single point with independent-particle optics (36 atoms, 36 k-points, 1 k-point for the optics, 67 empty bands): 36 s on 16 vCPUs (AMD EPYC).", "Together these used 42 vCPU-minutes."]}}